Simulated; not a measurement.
{"formula": "LaCu3Cr4O12", "space_group": "Im-3", "property": "magnetic ground state among collinear orders", "method": {"name": "r²SCAN+U (U = 1 eV on Cr)", "program": "dft", "known_error": "On oxides and halides with a U in our tests, it told rightly whether a magnet has a net moment or is an antiferromagnet in 158 of 184, missed measured ordered moments by 0.3 μB on average, and gave an order to 10 of 11 that really have none. Its competing phases and elements may have used one too. Put on one zero, their energies agreed within 0.13 meV per atom in nine of ten, but about one magnetic run in fifty ended in another state."}, "notes": ["The moments are spins alone, and a site's is that within a sphere whose radius is about 0.4 of its atom's shortest bond.", "In our tests on oxides, the gap in r²SCAN with a U missed measured ones by 0.5 eV on average, and was about as often too wide as too narrow."], "caution": "Some of these results are doubtful; see the notes after them.", "values": {"magnetic_order": "antiferromagnetic", "kind_of_order_is_decided_in_this_method": true, "net_moment_μB_per_formula_unit": 0.0, "site_moments_μB": {"Cr": [2.24, -2.24]}, "list_of_orders": [{"order": "the ground state's order (spins opposed in all of the Cr–Cr pairs at 3.67 Å)", "energy_meV_per_magnetic_atom": -105}, {"order": "spins opposed in 2/3 of the Cr–Cr pairs at 3.67 Å", "energy_meV_per_magnetic_atom": -69}, {"order": "spins opposed in half of the Cr–Cr pairs at 3.67 Å", "energy_meV_per_magnetic_atom": -53}, {"order": "spins opposed in 1/3 of the Cr–Cr pairs at 3.67 Å", "energy_meV_per_magnetic_atom": -49}, {"order": "parallel spins", "energy_meV_per_magnetic_atom": 0}]}, "structure": {"cell": {"a": 7.319}, "sites": [["La", "2a", 0, 0, 0], ["Cu", "6b", 0, 0.5, 0.5], ["Cr", "8c", 0.25, 0.25, 0.25], ["O", "24g", 0, 0.1731, 0.3109]], "relaxed_in": "r²SCAN+U (U = 1 eV on Cr)", "starting_structure": "a calculated one from the Open Quantum Materials Database"}, "ground_state": {"method": "r²SCAN+U", "program": "dft", "energy_above_hull_meV_per_atom": 0}, "notes_on_the_results": {"notes": ["By their coarse meshes of k-points, the list's energies can be several meV off.", "Spins are opposed in all of the Cr–Cr pairs at 3.66 Å and in none at 5.18 Å. The spins form alternating (111) layers, 2.1 Å apart.", "This is the lowest state found from six collinear starts. The list's distances and energies, per Cr, are from rougher runs with fewer k-points, on the structure relaxed from parallel spins. With the two compared states relaxed and with the full k-points, this state lies 111 meV per Cr below parallel spins. The list leaves out the state without moments, which lies at +1857."]}}